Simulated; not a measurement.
{"formula": "AgMg2AlS4", "space_group": "I-42m", "property": "surface energy and band edges", "of": {"face": "(1 0 1)", "termination": "half a plane of Ag, with S at 0.76 Å beneath it as cut"}, "method": {"name": "r²SCAN on a slab, with HSE06 for the band edges that are marked so", "program": "dft", "known_error": "In our tests on ten faces, ionisation energies were on average 0.4 eV off in HSE06 and 0.8 in r²SCAN, and up to 1.1 and 1.7 too low (MgO), and seven faces' affinities 0.3 and 0.4 eV off on average, and up to 0.9 and 1.2; the surface energy is untested."}, "notes": ["The band edges are the crystal's own, and leave out the face's states in the gap.", "The cut leaves half of one plane on each side, and a face that ends in a whole plane can have very different values.", "The cut breaks 5.7 Ag–S (2.58 Å) and 5.7 Mg–S (2.45 Å) bonds per nm², for the two new faces together.", "The slab is bare and stoichiometric. A learned potential (PET-OMat) chose its cut and starting positions, from which r²SCAN relaxed it, with its middle held. A reconstruction may have been missed.", "The remaining notes are on the crystal's structure and ground state.", "r²SCAN puts Cu's and Ag's filled d levels too high, so such a compound's gap is typically 0.6 to 1.1 eV too narrow, and can close."], "caution": "Some of these results are doubtful; see the notes after them.", "values": {"surface_energy_J_per_m2": 0.66, "ionisation_energy_eV": 6.18, "electron_affinity_eV": 3.23, "ionisation_energy_hse06_eV": 6.67, "electron_affinity_hse06_eV": 3.13, "gap_at_face_eV": 2.57, "filled_surface_states_above_valence_top_eV": 0.37, "tensile_surface_stress_averaged_over_directions_N_per_m": -0.2, "outer_atoms_move_out_from_slab_middle_A": {"Ag": -0.9}}, "structure": {"cell": {"a": 5.718, "c": 10.754}, "sites": [["Ag", "2a", 0, 0, 0], ["Mg", "4d", 0, 0.5, 0.25], ["Al", "2b", 0, 0, 0.5], ["S", "8i", 0.2264, 0.2264, 0.3772]], "relaxed_in": "r²SCAN", "starting_structure": "a calculated one, made by putting other elements into a structure from the Materials Project or the Crystallography Open Database and relaxing it with the learned potential PET-OMat", "slab": {"atoms": 64, "thickness_A": 20.2, "surface_cell": {"a": 5.72, "b": 12.18, "gamma": 90.0}}}, "ground_state": {"method": "r²SCAN", "program": "dft", "energy_above_hull_meV_per_atom": 9, "magnetic_order": "none"}, "notes_on_the_results": {"notes": ["Relaxing moves Ag atoms by up to 1.0 Å, so the values are of a face that has rearranged, and may no longer end as it was cut."]}, "run_times": {"this_property": ["The learned potential PET-OMat, first guess at the structure, which DFT may not use (8 atoms): 8 s on 4 vCPUs (Intel Xeon).", "The learned potential PET-OMat, screening and relaxations of candidate slabs, 3 runs (at most 128 atoms): from 75 s (1 face) to 8.5 min (13 faces) on 16 vCPUs (AMD EPYC), summing to 11 min.", "r²SCAN single point, 3 runs (cell with vacuum): from 15 s (40 atoms, 9 k-points) to 29 s (64 atoms, 8 k-points) on 16 vCPUs (AMD EPYC), summing to 64 s.", "r²SCAN single point, 10 runs: from 5 s (8 atoms, 54 k-points) to 1.7 min (48 atoms, 8 k-points, cell with vacuum) on 4 vCPUs, summing to 6.0 min.", "r²SCAN relaxation in a fixed cell (24 atoms, 9 k-points, cell with vacuum, 5 steps): 22 s on 4 vCPUs (AMD EPYC 9R45).", "r²SCAN relaxation in a fixed cell, 5 runs (cell with vacuum): from 10 s (24 atoms, 9 k-points, 5 steps) to 46 s (64 atoms, 6 k-points, 4 steps) on 16 vCPUs (AMD EPYC), summing to 2.0 min.", "r²SCAN single point with band energies, 3 runs (cell with vacuum): from 27 s (32 atoms, 16 k-points, bands at 28 k-points) to 91 s (64 atoms, 8 k-points, bands at 18 k-points) on 16 vCPUs (AMD EPYC), summing to 2.6 min.", "r²SCAN single point with band energies (8 atoms, 75 k-points, bands at 1 k-point): 8 s on 4 vCPUs (AMD EPYC).", "HSE06 single point with band energies (8 atoms, 75 k-points, bands at 1 k-point): 20 s on 16 vCPUs (AMD EPYC).", "HSE06 single point, 3 runs (cell with vacuum): from 1.9 min (24 atoms, 4 k-points) to 11 min (48 atoms, 3 k-points) on 16 vCPUs (AMD EPYC), summing to 15 min.", "Together these used 8.9 vCPU-hours.", "These runs were for 3 cuts of its faces together."]}}